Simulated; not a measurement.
{"formula": "Nb3Au2", "space_group": "I4/mmm", "property": "thermal expansion", "method": {"name": "the quasi-harmonic approximation to first order (Grüneisen's relation), by finite displacements in r²SCAN", "program": "The DFT code for the forces and stresses, with our own scripts for the phonons and their sums", "known_error": "In our test of r²SCAN on 24 metals, mostly elements, the mean coefficient near 300 K was typically 10% from the measured one, and nine in ten were within 27%, while along an axis r²SCAN and PBEsol differed by up to 7 × 10⁻⁶/K in seven metals, and by 17 in a layered one."}, "notes": ["The phonons are frozen waves at 3 special wavevectors, in supercells of up to 10 atoms, with the crystal pulled and pushed by up to 0.8%.", "The modes and the stiffness are kept as at 0 K, so above 300 K a real crystal's coefficient usually rises further than these do.", "The full quasi-harmonic approximation, which lets the crystal soften as it swells, is no surer than the first order. Here the full approximation takes each frequency as a straight line in the strain. In our test on seven cubic crystals, a fifth to a third of its rise over the first-order value came from that simplification.", "In our test, a finer set of wavevectors typically moved the Grüneisen parameter of a group of modes by under 0.1, but by up to 0.4, and its mean frequency by up to 6%.", "The listed modes are at the volume of 0 K, and their Grüneisen parameters are for pressure from all sides. A single mode's is less sure than a group's, above all at a low frequency.", "In a metal the axes are much less sure than their mean.", "Left out are defects, melting and other changes of phase, and any anharmonicity beyond the modes' shift with strain.", "A mean coefficient is over the directions, and at one temperature unless a range is named. The bulk moduli are Reuss's bound. Those at 0 and 300 K are the static lattice's at those temperatures' volumes, so they have only the softening that comes from swelling. The modes are grouped by frequency, and their Grüneisen parameters are weighted by heat capacity. Those, the thermal pressures and any compliances are at the volume of 0 K with zero-point motion, and the mean coefficient is the thermal pressure over three times the modulus there.", "Wavevectors q are in the reciprocal axes of the conventional cell.", "The values leave out spin–orbit coupling."], "values": {"mean_linear_expansion_at_300_K_1e-6_per_K": 8.7, "expansion_by_axis_at_300_K_1e-6_per_K": {"a": 6.7, "b": 6.7, "c": 12.6}, "thermal_pressure_by_axis_at_300_K_MPa_per_K": {"a": 4.5, "b": 4.5, "c": 5.4}, "compliances_at_0_K_per_TPa": {"S11 + S12": 3.63, "S13": -1.79, "S33": 5.35}, "mean_linear_expansion_by_temperature_1e-6_per_K": {"100 K": 6.5, "200 K": 8.3, "300 K": 8.7, "400 K": 8.9, "500 K": 9.0, "700 K": 9.1, "1000 K": 9.2, "1300 K": 9.3}, "mean_linear_expansion_from_300_to_1000_K_1e-6_per_K": 9.0, "fully_quasi_harmonic_expansion_at_300_K_1e-6_per_K": 9.2, "electrons_part_of_expansion_1e-6_per_K": 0.1, "mean_gruneisen_parameter_at_300_K": 2.1, "mean_frequency_by_third_of_the_modes_cm-1": {"lowest": 79, "middle": 142, "highest": 201}, "gruneisen_parameter_by_third_of_the_modes": {"lowest": 2.3, "middle": 2.2, "highest": 1.9}, "part_of_mean_expansion_by_third_of_the_modes_1e-6_per_K": {"lowest": 3.2, "middle": 2.9, "highest": 2.5}, "thermal_pressure_at_300_K_MPa_per_K": 4.8, "zero_point_swelling_percent_of_volume": 0.27, "volume_at_300_K_Å3_per_atom": 17.84, "density_at_300_K_g_per_cm3": 12.52, "static_bulk_modulus_GPa": 185, "bulk_modulus_at_0_K_GPa": 183, "bulk_modulus_at_300_K_GPa": 179, "heat_capacity_at_constant_pressure_at_300_K_J_per_K_mol_atoms": 24.7, "specific_heat_at_300_K_J_per_g_K": 0.184, "electrons_part_of_heat_capacity_J_per_K_mol_atoms": 0.4, "calculated_wavevectors": [{"at": "q = (0, 0, 1)", "percent_of_zone": 25.0, "modes_as_cm-1_and_gruneisen_parameter": [[36, 2.0], [36, 2.0], [67, 2.3], [67, 2.3], [88, 1.8], [91, 3.0], [119, 2.7], [119, 2.7], [143, 2.2], [143, 2.2], [153, 2.0], [197, 2.24], [197, 2.24], [202, 1.91], [241, 1.49]]}, {"at": "q = (1/2, 0, 1/2)", "percent_of_zone": 50.0, "modes_as_cm-1_and_gruneisen_parameter": [[72, 2.0], [74, 1.7], [90, 3.0], [91, 3.0], [109, 2.0], [112, 2.5], [128, 2.3], [153, 2.5], [163, 1.7], [163, 1.4], [173, 2.06], [181, 1.53], [209, 1.82], [216, 2.11], [222, 1.86]]}, {"at": "q = (1/2, 1/2, 0)", "percent_of_zone": 25.0, "modes_as_cm-1_and_gruneisen_parameter": [[53, 1.2], [57, 1.1], [101, 2.3], [105, 3.0], [108, 2.9], [108, 2.4], [165, 2.4], [175, 1.96], [176, 2.39], [179, 1.97], [179, 2.46], [183, 1.52], [204, 1.3], [216, 2.01], [218, 2.07]]}]}, "measured": ["Measured: volume 17.34 Å³/atom (diffraction)."], "structure": {"cell": {"a": 3.403, "c": 15.278}, "sites": [["Nb", "2a", 0, 0, 0], ["Nb", "4e", 0, 0, 0.3999], ["Au", "4e", 0, 0, 0.1994]], "relaxed_in": "r²SCAN", "starting_structure": "a measured one from the Crystallography Open Database"}, "ground_state": {"method": "r²SCAN", "program": "dft", "energy_above_hull_meV_per_atom": 0, "magnetic_order": "none"}, "notes_on_the_results": {"notes": ["The wavevectors were chosen by the learned potentials PET-OMAD and PET-MAD, which give 9.2 and 11.2 × 10⁻⁶/K for the mean coefficient at 300 K, on structures that the potentials relaxed and DFT didn't. In our tests such a set typically missed a denser one's mean coefficient by 1%, and one time in ten by 4%, and an axis by three times as much.", "No mode at these wavevectors has a negative Grüneisen parameter.", "In DFT the crystal has no imaginary mode at the wavevectors that were calculated for these numbers, near the volume that zero-point motion gives it. The electrons are smeared by 0.25 eV, which can hide an instability that comes from states near the Fermi level. The crystal is stable throughout the zone in the learned potentials PET-OMAD, PET-MAD and PET-OMat, on structures that the potentials relaxed and DFT didn't.", "A separate calculation of its harmonic spectrum, by frozen waves, found no imaginary mode at its own wavevectors."]}, "run_times": {"this_property": ["The learned potential PET-OMAD, relaxation, and quasi-harmonic phonons in supercells (5-atom unit cell): 64 s on 4 vCPUs (AMD EPYC).", "The learned potential PET-MAD, relaxation, and quasi-harmonic phonons in supercells (5-atom unit cell): 92 s on 4 vCPUs (AMD EPYC).", "The learned potential PET-OMat, relaxation, and quasi-harmonic phonons in supercells (5-atom unit cell): 64 s on 4 vCPUs (AMD EPYC).", "r²SCAN single point, 66 runs: from 8 s (5 atoms, 1,125 k-points, 535 eV cutoff) to 43 s (10 atoms, 168 k-points) on 4 vCPUs (AMD EPYC), summing to 34 min.", "Together these used 2.5 vCPU-hours."]}}